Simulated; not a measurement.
{"formula": "K2Sn2O3", "space_group": "R-3m", "property": "refractive index and optical absorption", "method": {"name": "r²SCAN by independent particles, moved to HSE06's gap, without excitons, local fields, phonons or spin–orbit coupling", "program": "dft", "known_error": "In our tests on 54 crystals with direct gaps over 1.2 eV, it missed the refractive index measured below the gap by 3% on average, while Abbe numbers were about a quarter too high, and absorption near the edge was often only half the measured."}, "notes": ["The onsets share the error of HSE06's gap. In our tests on 31 oxides and halides of Zn, Cd, Ga, In, Ge, Sn or Sb, HSE06's gap was nearly always narrower than the measured one, by 0.55 eV on average.", "The remaining notes are on the crystal's structure and ground state.", "The gap in r²SCAN is typically 20 to 30% too narrow, by our tests.", "With spin–orbit coupling a gap in r²SCAN is usually too narrow, so it needn't be nearer the real one than the gap without."], "caution": "Some of these results are doubtful; see the notes after them.", "values": {"refractive_index_at_long_wavelengths": 2.13, "electronic_permittivity": 4.52, "refractive_index_at_589_nm": 2.36, "refractive_index_at_589_nm_by_polarisation": {"across c": 2.47, "along c": 2.14}, "birefringence_at_long_wavelengths": 0.181, "birefringence_at_589_nm": 0.334, "abbe_number": null, "onset_of_direct_absorption_at_1_per_μm_eV": 1.75, "onset_above_band_gap_eV": 0.02, "onset_of_direct_absorption_at_10_per_μm_eV": 2.87, "direct_absorption_at_589_nm_per_μm": 4.9, "efficiency_of_an_ideal_solar_cell_0.5_μm_thick_by_direct_absorption_percent": 27.4}, "structure": {"cell": {"a": 6.014, "c": 14.265}, "sites": [["K", "3a", 0, 0, 0], ["K", "3b", 0, 0, 0.5], ["Sn", "6c", 0, 0, 0.2416], ["O", "9d", 0.5, 0, 0.5]], "relaxed_in": "r²SCAN", "starting_structure": "a measured one from the Crystallography Open Database"}, "ground_state": {"method": "r²SCAN", "program": "dft", "energy_above_hull_meV_per_atom": 5, "magnetic_order": "none"}, "notes_on_the_results": {"notes": ["Every transition is moved up by 0.37 eV, which makes the least direct gap 1.73 eV, as in HSE06. That is also its band gap.", "The transition across r²SCAN's least direct gap, at Γ, is allowed: its Kane energy 2|p|²/m is 5.22 eV, as a mean over polarisations (7.8 across c and 0.00 along c). That is summed over the 2 transitions within about 0.03 eV of the lowest.", "Some polarisation reaches 1 per μm at 1.74 eV, and at 2.61 eV all of them do, a spread of 0.88 eV. By axis, it is first reached at 1.74 eV across c and 2.61 eV along c.", "Up to 9 eV, the mean ε₂, smoothed, has peaks of 5.6 at 4.0 eV, 4.3 at 5.2 eV and 2.8 at 7.4 eV.", "Light of 589 nm lies above the direct gap, so the index there is the real part of a complex one, which we haven't tested and which can change fast with the wavelength. The mean index doesn't rise from 656 nm to 486, where it is 2.40 and 2.35, so it has no Abbe number.", "Sunlight (AM1.5G) offers 21.7 mA/cm² above the band gap of 1.73 eV, of which a film 500 nm thick on a mirror, with no reflection at its front, absorbs 20.8. With only the radiative loss of a perfect absorber with that gap, a film's efficiency would be 27.4%.", "Spin–orbit coupling, which is left out, narrows the least direct gap by 0.10 eV, and may move the onsets by as much.", "The remaining notes are on the crystal's structure and ground state.", "The crystal lies 5 meV per atom above another structure of this formula, one from the Materials Project in space group I2_13."]}, "run_times": {"this_property": ["HSE06 single point with band energies (7 atoms, 98 k-points, bands at 1 k-point): 12 s on 16 vCPUs (AMD EPYC).", "r²SCAN single point with independent-particle optics, 2 runs (7 atoms, 5×5×5 k-mesh): 7 s (1 k-point for the optics, 11 empty bands) and 98 s (29 empty bands) on 4 vCPUs (AMD EPYC).", "Together these used 10 vCPU-minutes."]}}